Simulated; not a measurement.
{"formula": "Ni2AlO4", "space_group": "Fd-3m", "property": "relaxed structure and formation energy", "method": {"name": "r²SCAN+U (U = 2.4 eV on Ni)", "program": "dft", "known_error": "On oxides and halides with a U in our tests, it missed measured formation enthalpies by 0.03 eV per atom and volumes by 1% on average. Its competing phases and elements may have used any of our builds. Put on one zero, their energies agreed within 0.13 meV per atom in nine of ten, but about one magnetic run in fifty ended in another state."}, "notes": ["A learned potential took the relaxation's first steps, and DFT finished it. No distortion of lower symmetry was looked for, except any that an order of spins or orbitals brings, so the crystal may be unstable against one.", "The hull is built from a list of measured and predicted phases of these elements, in the same method. Most of those were relaxed by a learned potential and then loosely by DFT, which in a few left the potential's cell as it was.", "The energies of the metals with a U, and of O₂, F₂ and Cl₂, each have a shift that is fitted to measured formation enthalpies.", "The states at the Fermi level are averaged over about 0.1 eV.", "The formation energy is relative to Ni's fitted energy, fcc Al and O₂'s fitted energy.", "The relaxed crystal is itself among the listed phases, one from the Materials Project.", "r²SCAN+U can choose the wrong magnetic order, or give one to a crystal that really has none."], "caution": "Some of these results are doubtful; see the notes after them.", "values": {"formation_energy_eV_per_atom": -1.881, "energy_above_hull_meV_per_atom": 51, "band_gap_eV": 0.0, "states_at_fermi_level_per_eV_per_atom": 0.42, "unenhanced_sommerfeld_coefficient_mJ_per_K2_per_mol_of_atoms": 0.99, "density_g_per_cm3": 5.16, "volume_Å3_per_atom": 9.58, "magnetic_order": "ferromagnetic", "kind_of_order_is_decided_in_this_method": true, "net_moment_μB_per_formula_unit": 3.0, "dimensions_of_bonding": 3, "is_polar": false, "nearest_neighbours_Å": {"Al–O": 1.79, "Ni–O": 2.01}, "neighbours": {"Ni": "6 O at 2.01 Å [NiO₆ octahedron]", "Al": "4 O at 1.79 Å [AlO₄ tetrahedron]", "O": "1 Al at 1.79 Å and 3 Ni at 2.01 Å"}, "shortest_distances_of_other_pairs_Å": {"Ni–Ni": 2.87, "Ni–Al": 3.37, "Al–Al": 3.52}, "lowest_mixture_of_other_formulas": [{"formula": "NiAl2O4", "space_group": "P4_122", "share_of_atoms": 0.5, "formation_energy_eV_per_atom": -2.794, "structure_is_from": "OQMD"}, {"formula": "Ni7O8", "space_group": "Fm-3m", "share_of_atoms": 0.459, "formation_energy_eV_per_atom": -1.166, "structure_is_from": "our own calculations"}, {"formula": "O2", "share_of_atoms": 0.041}], "energy_above_that_mixture_meV_per_atom": 51}, "structure": {"origin_choice": 2, "cell": {"a": 8.126}, "sites": [["Ni", "16c", 0, 0, 0], ["Al", "8b", 0.375, 0.375, 0.375], ["O", "32e", 0.2475, 0.2475, 0.2475]], "relaxed_in": "r²SCAN+U (U = 2.4 eV on Ni)", "before_relaxation": {"source": "a calculated one from the Materials Project", "space_group": "Fd-3m", "origin_choice": 2, "cell": {"a": 8.091}, "sites": [["Ni", "16c", 0, 0, 0], ["Al", "8b", 0.375, 0.375, 0.375], ["O", "32e", 0.2469, 0.2469, 0.2469]]}}, "notes_on_the_results": {"notes": ["Through its 6 O, Ni shares edges with 6 Ni, and corners with 6 Al. Through its 4 O, Al shares corners with 12 Ni.", "Another structure of this formula, one from the Materials Project in space group Imma, lies 4 meV per atom above the crystal, which counts as a tie, and has nearly the same volume.", "The Ni ions lie on a symmetry axis and, by a rough count from the net moment, may have their d level partly filled, and no run started from a Jahn–Teller distortion that alternates from ion to ion. So r²SCAN+U could have missed a gap that needs such a distortion, or an order of the orbitals or charges.", "Occupations of the d shells' natural orbitals, out of 1 for each spin, with U = 2.4 eV on Ni: Ni, majority 1.00, 0.99 × 2, 0.93 × 2 and minority 1.00 × 3, 0.18 × 2.", "The electrons with a U may settle in several states, and this is the lowest that a search found in this cell.", "The crystal comes out as a metal with its U, which suits insulators: a U favours moments, and an order of charges or orbitals that would open a gap can be missed."]}, "run_times": {"relaxation_and_ground_state": ["The learned potential PET-OMat, first guess at the structure, which DFT may not use (14 atoms): 8 s on 4 vCPUs (Intel Xeon).", "r²SCAN+U single point, 14 runs: from 3 s (14 atoms, 5×5×5 k-mesh, light settings) to 37 s (28 atoms, 36 k-points, spin-polarised) on 4 vCPUs, summing to 3.2 min.", "r²SCAN+U single point, 2 runs (spin-polarised): 16 s (14 atoms, 9×9×9 k-mesh) and 22 s (28 atoms, 384 k-points) on 16 vCPUs.", "r²SCAN+U search for the lowest filling of the orbitals, 3 runs (spin-polarised, light settings): from 3 s (14 atoms, 16 k-points) to 10 s (28 atoms, 8 k-points) on 4 vCPUs, summing to 17 s.", "r²SCAN+U relaxation, 4 runs (spin-polarised): from 24 s (14 atoms, 7×7×7 k-mesh, 5 steps) to 3.2 min (14 atoms, 7×7×7 k-mesh, 9 steps) on 4 vCPUs, summing to 8.7 min.", "r²SCAN+U relaxation (14 atoms, 9×9×9 k-mesh, spin-polarised, 5 steps): 5 s on one H100 GPU.", "r²SCAN+U single point with band energies, 3 runs (14 atoms, 9×9×9 k-mesh, spin-polarised): from 17 s (bands at 3 k-points) to 26 s (bands at 72 k-points) on 4 vCPUs (Intel Xeon), summing to 65 s.", "Together these used 64 vCPU-minutes and 5 s of an H100."]}}